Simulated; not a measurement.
{"formula": "SrCaRh2In4", "space_group": "Amm2", "property": "optical response and colour of a metal", "method": {"name": "r²SCAN", "program": "dft", "known_error": "In our tests on 21 metals, its reflectance near 633 nm missed the measured one by 4 percentage points in the median, but by 19 to 28 in copper, TiN and AuAl₂, and in an earlier test by 38 in VN."}, "notes": ["The spectrum is that of independent particles, without local fields or spin–orbit coupling. The free electrons' damping isn't calculated, but taken as 0.1 eV. The transitions between bands are smeared by 0.1 eV, and their lifetimes, which would smooth peaks and dips, are left out.", "A reflectance is a flat surface's at normal incidence, and the colour is that of its mirror reflection in daylight. They and ε are means over polarisations. The film is free-standing and has that mean ε, and the sunlight is AM1.5G. The sphere is far smaller than the wavelength, and a value for a range is a mean over photon energy. The dip is the lowest clear local minimum from 390 to 750 nm, and its place is only rough.", "The lowest plasmon is taken as the first energy at which ε₁ rises through zero with an ε₂ under 2, or under 5 if that zero is sharp. The strongest peak of energy loss can lie far higher. Over 8 eV ε₁ often grazes zero, so the plasmon can be many eV wide, and another zero could have counted. Its energy hasn't been tested against measurement."], "values": {"unscreened_plasma_energy_of_free_electrons_eV": 4.48, "least_unscreened_plasma_energy_over_polarisations_eV": 3.33, "polarisation_of_plasmon_and_onset": "along a", "lowest_plasmon_eV": 11.96, "interband_onset_eV": null, "reflectance_percent": {"450 nm": 46, "550 nm": 47, "633 nm": 56, "650 nm": 58}, "permittivity_at_633_nm": {"ε1": -3.6, "ε2": 11}, "dip_in_reflectance": {"wavelength_nm": 420, "reflectance_percent": 44}, "interband_ε2": {"0.5 eV": 43, "0.75 eV": 33, "1 eV": 27, "1.25 eV": 28, "1.5 eV": 19, "2 eV": 10, "3 eV": 11, "5 eV": 5.3}, "plasmonic_quality_−ε1/ε2_at_633_nm": 0.34, "colour_CIELAB": {"L*": 75, "a*": 3, "b*": 3, "C*": 4}, "sunlight_absorbed_by_an_opaque_piece_percent": 40, "daylight_through_a_10_nm_film_percent": 36, "width_of_hyperbolic_range_eV": 0.0, "absorption_of_a_small_sphere_in_water_um2_per_um3": {"400 to 700 nm": 22, "700 to 1350 nm": 5.8}, "mean_interband_ε2_from_800_to_2500_nm": 29}, "structure": {"cell": {"a": 7.897, "b": 4.409, "c": 10.621}, "sites": [["Sr", "2a", 0, 0, 0], ["Ca", "2b", 0.5, 0, 0.1223], ["Rh", "2a", 0, 0, 0.2777], ["Rh", "2b", 0.5, 0, 0.8456], ["In", "4c", 0.2001, 0, 0.7136], ["In", "4c", 0.3068, 0, 0.408]], "relaxed_in": "r²SCAN", "starting_structure": "a calculated one from the Open Quantum Materials Database"}, "ground_state": {"method": "r²SCAN", "program": "dft", "energy_above_hull_meV_per_atom": 7, "magnetic_order": "none"}, "notes_on_the_results": {"notes": ["The free electrons' plasma energy is 4.48 eV (5.0 along a, 5.0 along b and 3.3 along c). The plasmon is given for light polarised along a, where the crystal conducts best. That polarisation's ε₁ first rises through zero at 2.53 eV, but with an ε₂ of 7.3 that is too damped to count as a plasmon. The lowest zero that is sharp, or has little loss, is the plasmon at 11.96 eV.", "For light polarised along a, the ε₂ of the transitions between bands is already over 1 at 0.3 eV, the lowest energy that is looked at, so no onset is given. A clear window, in which it stays under 1 just above the plasmon, is looked for only where the plasmon lies under 5 eV.", "At 633 nm, by axis, ε is −5.7 + 8.1i along a, −8.7 + 10i along b and 3.4 + 14i along c. Depending on the polarisation, it reflects 58% along a, 65% along b and 45% along c, a contrast of 20 points.", "The absorption of a small sphere of it in water has no strong, clear peak between 0.5 and 5 eV, but rises to 81 μm² per μm³ by 5 eV. The sphere's plasmon needs ε₁ near −3.5 and a small ε₂.", "From 1.44 eV to 3.46 eV, ε₁ is negative for one polarisation and positive for another, and that is the widest of several such stretches. But to count as hyperbolic it has to be larger in size than ε₂ in both, and no such range is 0.05 eV wide. Within that stretch it comes nearest at 3.12 eV, where ε is 4.1 + 11i along a, −1.2 + 8.3i along b and −5.1 + 14i along c."]}, "run_times": {"this_property": ["r²SCAN single point with independent-particle optics (8 atoms, 320 k-points, 73 empty bands, k·p interpolation between the k-points): 77 min on 4 vCPUs (AMD EPYC)."]}}